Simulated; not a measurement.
{"title": "Electromigration barriers: the Si adatom on TaSi2(10-11)", "crystal": {"formula": "TaSi2", "structure": "C40", "space group": "P6_222 (180)", "r²SCAN conventional cell's edges in Å, and its angles": [4.777, 4.777, 6.557, 90.0, 90.0, 120.0]}, "face": "A bare cut whose top atoms have shifted to the lowest form that was found within its own cell, 0.23 J/m² under the relaxed ideal cut in r²SCAN. The learned potentials PET-MAD and PET-OMat proposed such forms, and DFT relaxed their lowest few. There was no search for a wider reconstruction or for segregation. It has Si outermost. The face was chosen before that search, among relaxed ideal cuts. Of this plane's 6 cuts this was the lowest in r²SCAN, at the exact composition. Of the 5 densest lattice planes that were compared, this had the lowest r²SCAN surface energy, as the mean of a cut's two sides. Those cuts are all between whole layers. A face with only part of its top layer wasn't among them, and can be lower.", "method": "Plane-wave PAW DFT, in a periodic slab of 72 atoms, 8.9 Å thick, with its lowest layers held, about 15 Å of vacuum and a dipole correction, at the perfect crystal's lattice at 0 K, with no spin–orbit coupling or zero-point energy. The learned potential PET-MAD proposed the starting structures, and gives none of the values. Structures and vibrations are r²SCAN's, without spin, with 0.25 eV of Gaussian smearing and k-points about 0.26 Å⁻¹ apart. Energies are single points on an interpolated mesh that is twice as fine, extrapolated from 0.15 eV of smearing to none, each with a search for lower electronic and magnetic states at 0.30 Å⁻¹. PBEsol and RPBE take those structures, scaled to their own volumes of the crystal. The smooth cutoff's middle is 360 eV in r²SCAN and 360 eV in the others. The vibrations of form 2, form 3, the saddle of hop 4, the saddle of hop 5, the saddle of hop 7 and the saddle of hop 9 were run separately, in 23 minutes on an H100, and aren't among its listed runs.", "lab_check": "This method missed its lab check. The main method differed from 11 measured barriers of a metal's own adatom, on faces of Al, Cu, Ir, Rh and W, by 22% on average (9 too high), and gave no value for 1 more. Our limit for passing is 20%. Vacancies, formation energies and compounds' faces are unchecked.", "our_tests": "In r²SCAN, on pure metals, larger slabs moved 47 defects' easiest barriers on average by 5% of their mean size (0.29 eV at most, and 8 by over 10%), their formation energies by 10% (0.22 eV, and 22), and 39 activation energies by 4% (0.28 eV, and 7). Denser k-points moved barriers and activation energies by under 1% on average, and δD's prefactor by up to twofold. Compounds' faces weren't tested so. A search can miss a lower form or route. ", "about": "As this defect travels it carries 1 Si atom with it. A migration barrier is the highest saddle of the lowest route found on which the defect advances without end, over the lowest form that has the same atoms, which needn't lie on that route. How much it carries depends on its number too, so the activation energy adds its formation energy, with atoms taken from or given to the bulk. That is an effective energy at 300 °C, with the chemical potentials that the bulk's single defects set at the exact composition. δD is its number per area in equilibrium, with its vibrations' entropy, times its diffusion coefficient and an atom's volume, on a terrace with no steps or thermal expansion. Neither δD nor the activation energy is given where it forms for under 0.15 eV in this slab, since a face with so cheap a defect wouldn't stay in this form. Rates are from classical harmonic transition-state theory, with the forms in equilibrium with each other, and are poor for barriers under about 0.15 eV. All methods use r²SCAN's vibrations of all the free atoms, in which any mode under 1.0 THz counts as that, but for a saddle's unstable one. Diffusion is that of a walk on the listed hops. A hop with no prefactor of its own takes that of r²SCAN's limiting one, and a form with no vibrations of its own takes the entropy of r²SCAN's lowest. The walk's count of parallel paths can be threefold off. The temperatures stand for a working chip, an accelerated test and the hottest step in making its wiring, at zero pressure. The current's force isn't calculated here. Lengths are in Å, volumes in Å³, charges in e and moments in μB. Directions have three indices. Bader charges are rough, and are left out where the program found their basins unstable.", "search": {"about": "The potential tried the extra atom's hops, alone and in exchange with a neighbour. The defect could have at most two further misplaced atoms or empty sites, within about 5 Å, and no deeper than 1.6 Å. It sought no saddle over 7 eV. r²SCAN screened the likely hops by single points, and refined the lowest routes by climbing-image elastic bands.", "on the potential": {"forms": 9, "elastic bands": 234}, "in r²SCAN": {"single points": 33, "relaxations": 7, "elastic bands": 12}}, "supercell": [[7.1649, -7.7528, 0.0], [7.1649, 7.7528, 0.0], [0.0, 0.0, 24.0]], "top layers of the clean face, in r²SCAN": {"Si": {"mean Bader charge": -0.23}}, "forms, with energies over each method's lowest": [{"form": 1, "energy, eV": {"r²SCAN": 0.0, "PBEsol": 0.13, "RPBE": 0.05}, "in r²SCAN": {"parts": [{"part": "Si adatom", "height over the top": -0.12, "straight beneath": "no atom", "neighbours": {"Si": "1 at 2.31, 1 at 2.38, 1 at 2.47, 1 at 2.55", "Ta": "1 at 2.78"}, "Bader charge": 0.05}], "other atoms far off any site, with that distance": [["Si", 0.61]], "structure": {"elements, in order": "Si21Ta12Si31Ta9", "positions": [[10.8065, -0.2159, 6.5289], [4.7766, 4.6394, 7.0254], [13.0765, -0.9152, 7.6373], [3.5233, 1.6326, 7.6951], [9.5532, -3.922, 8.3071], [1.2533, 0.9333, 8.8035], [6.0299, 5.3296, 10.0275], [1.2533, -0.2159, 6.5289], [9.5532, 4.6394, 7.0254], [3.5233, -0.9152, 7.6373], [8.2999, 1.6326, 7.6951], [7.1649, 3.8308, 8.3071], [6.0299, 0.9333, 8.8035], [3.6416, -2.4232, 10.0275], [6.0299, -0.2159, 6.5289], [7.1649, -3.1134, 7.0254], [8.2999, -0.9152, 7.6373], [5.9116, -6.1202, 7.6951], [4.7766, -3.922, 8.3071], [10.8065, 0.9333, 8.8035], [8.4182, -2.4232, 10.0275], [8.3591, -5.3662, 6.5], [10.7474, -1.6692, 8.8324], [4.7766, 3.1315, 9.4155], [3.5825, 0.1793, 9.9986], [5.9708, 2.3866, 6.5], [8.3591, 6.0836, 8.8324], [9.5532, 3.1315, 9.4155], [8.3591, 0.1793, 9.9986], [10.7474, 2.3866, 6.5], [5.9708, -1.6692, 8.8324], [7.1649, -4.6213, 9.4155], [13.1357, 0.1793, 9.9986], [2.3707, 2.4567, 10.5229], [10.7062, -3.1211, 11.1535], [10.6905, -0.59, 11.1946], [4.7677, 1.6172, 11.8316], [6.0169, 6.4751, 12.4073], [3.6869, 3.1848, 13.4775], [4.7955, 0.1913, 14.0215], [6.0152, 5.1529, 14.665], [5.7435, -6.0876, 15.404], [7.1642, 2.4373, 10.4961], [8.3118, 4.6216, 11.1387], [1.1307, -0.6172, 11.2091], [9.5198, 1.6303, 11.8212], [3.6277, -1.3047, 12.4027], [8.416, 3.1952, 13.4525], [9.5651, 0.3, 14.0163], [5.9586, 2.6642, 14.7365], [3.5979, -2.6093, 14.6509], [3.732, 1.7495, 15.5038], [11.9404, 2.4375, 10.4813], [5.9233, -3.0996, 11.1332], [5.9097, -0.5777, 11.2163], [7.1958, -6.1495, 11.8195], [8.3976, -1.2371, 12.263], [5.9476, -4.6149, 13.261], [7.222, -7.5211, 14.0599], [10.6416, 2.6255, 14.7159], [8.4271, -1.9931, 14.552], [8.3645, 1.826, 15.4781], [6.9658, -3.9477, 15.3034], [8.719, -5.3491, 14.7369], [8.3906, -3.8687, 12.4235], [2.3971, 0.938, 12.8645], [10.7847, -1.9905, 13.475], [6.0061, 3.8488, 12.3028], [7.1299, 0.9947, 12.9372], [8.3816, 5.7307, 13.4675], [3.5991, -3.9115, 12.2918], [11.8969, 0.9486, 12.9026], [6.012, -2.0416, 13.5163]]}}}, {"form": 2, "energy, eV": {"r²SCAN": 0.02, "PBEsol": 0.0, "RPBE": 0.0}, "in r²SCAN": {"parts": [{"part": "Si adatom", "height over the top": -0.21, "straight beneath": "no atom", "neighbours": {"Si": "1 at 2.37, 1 at 2.62, 1 at 2.81, 1 at 2.88", "Ta": "1 at 2.53, 1 at 2.79"}}], "its vibrations' entropy over form 1's, in k": 2.3, "its share of these defects at 300 °C": 0.76}}, {"form": 3, "energy, eV": {"r²SCAN": 0.05, "RPBE": 0.07}, "in r²SCAN": {"parts": [{"part": "Si adatom", "height over the top": -0.1, "straight beneath": "Si, 7.0 down", "neighbours": {"Si": "1 at 2.35, 1 at 2.36, 1 at 2.50, 1 at 2.65", "Ta": "1 at 2.69"}}], "other atoms far off any site, with that distance": [["Si", 0.76]], "its vibrations' entropy over form 1's, in k": 0.9, "its share of these defects at 300 °C": 0.1}}, {"form": 4, "energy, eV": {"r²SCAN": 0.07, "PBEsol": 0.32, "RPBE": 0.24}, "in r²SCAN": {"parts": [{"part": "Si adatom", "height over the top": -0.35, "straight beneath": "no atom", "neighbours": {"Si": "1 at 2.31, 1 at 2.33, 1 at 2.44, 1 at 2.58", "Ta": "1 at 2.75, 1 at 2.94"}}], "dumbbell": "Si and Si share Si's site, 2.33 Å apart.", "other atoms far off any site, with that distance": [["Si", 1.65], ["Si", 0.84]]}}, {"form": 5, "energy, eV": {"r²SCAN": 0.22, "PBEsol": 0.23, "RPBE": 0.15}, "in r²SCAN": {"parts": [{"part": "Si adatom", "height over the top": 0.42, "straight beneath": "no atom", "neighbours": {"Si": "1 at 2.44, 1 at 2.52, 1 at 2.70, 1 at 2.76", "Ta": "1 at 2.84"}}]}}, {"form": 6, "energy, eV": {"r²SCAN": 0.33, "PBEsol": 0.37, "RPBE": 0.33}, "in r²SCAN": {"parts": [{"part": "Si adatom", "height over the top": -0.3, "straight beneath": "no atom", "neighbours": {"Si": "1 at 2.43, 1 at 2.50, 1 at 2.73", "Ta": "1 at 2.58, 1 at 2.68"}}], "dumbbell": "Si and Si share Si's site, 2.73 Å apart.", "other atoms far off any site, with that distance": [["Si", 1.34]]}}, {"form": 7, "energy, eV": {"r²SCAN": 0.41, "PBEsol": 0.56, "RPBE": 0.43}, "in r²SCAN": {"parts": [{"part": "Si adatom", "height over the top": -0.34, "straight beneath": "no atom", "neighbours": {"Si": "1 at 2.35, 1 at 2.40, 1 at 2.81", "Ta": "1 at 2.75, 1 at 2.78"}}], "other atoms far off any site, with that distance": [["Si", 1.89]]}}], "hops, with energies likewise": [{"hop": 1, "from form": 4, "to form": 1, "moves": ["Si goes 1.59 Å, from off the sites to Si's site"], "saddle, eV": {"r²SCAN": 0.2, "PBEsol": 0.41, "RPBE": 0.32}}, {"hop": 2, "from form": 5, "to form": 3, "moves": ["Si goes 0.79 Å", "Si goes 0.69 Å"], "saddle, eV": {"r²SCAN": 0.22, "PBEsol": 0.25}}, {"hop": 3, "from form": 1, "to form": 5, "moves": ["Si goes 1.69 Å"], "saddle, eV": {"r²SCAN": 0.31, "PBEsol": 0.3, "RPBE": 0.24}}, {"hop": 4, "from form": 3, "to form": 2, "moves": ["Si goes 1.8 Å, from Si's site to off the sites", "Si goes 1.53 Å, from off the sites to Si's site"], "saddle, eV": {"r²SCAN": 0.42, "PBEsol": 0.43, "RPBE": 0.39}, "r²SCAN Vineyard prefactor from form 1, THz": 38.0}, {"hop": 5, "from form": 6, "to form": 2, "moves": ["Si goes 1.35 Å, from off the sites to Si's site", "Si goes 1.17 Å"], "saddle, eV": {"r²SCAN": 0.51, "PBEsol": 0.43, "RPBE": 0.4}, "r²SCAN Vineyard prefactor from form 1, THz": 220.0}, {"hop": 6, "from form": 1, "to form": 7, "moves": ["Si goes 1.6 Å, from Si's site to off the sites"], "saddle, eV": {"r²SCAN": 0.52, "PBEsol": 0.61, "RPBE": 0.52}}, {"hop": 7, "from form": 2, "to form": 6, "moves": ["Si goes 1.85 Å, from Si's site to off the sites", "Si goes 1.53 Å"], "saddle, eV": {"r²SCAN": 0.53, "PBEsol": 0.59, "RPBE": 0.53}, "r²SCAN Vineyard prefactor from form 1, THz": 17.0}, {"hop": 8, "from form": 3, "to form": 4, "moves": ["Si goes 1.74 Å, from Si's site to off the sites"], "saddle, eV": {"r²SCAN": 0.52, "PBEsol": 0.63, "RPBE": 0.56}, "r²SCAN Vineyard prefactor from form 1, THz": 4.4}, {"hop": 9, "from form": 5, "to form": 2, "moves": ["Si goes 3.52 Å"], "saddle, eV": {"r²SCAN": 0.57, "PBEsol": 0.68, "RPBE": 0.49}, "r²SCAN Vineyard prefactor from form 1, THz": 41.0}, {"hop": 10, "from form": 2, "to form": 1, "moves": ["Si goes 3.11 Å, from off the sites to Si's site", "Si goes 1.86 Å, from Si's site to off the sites"], "saddle, eV": {"r²SCAN": 0.6, "PBEsol": 0.78, "RPBE": 0.58}, "r²SCAN Vineyard prefactor from form 1, THz": 7.2}, {"hop": 11, "from form": 2, "to form": 7, "moves": ["Si goes 2.03 Å, from Si's site to off the sites"], "saddle, eV": {"r²SCAN": 0.66, "PBEsol": 0.66, "RPBE": 0.6}}], "directions": {"along [010]": {"the hops in one period of r²SCAN's route, each in some orientation and sense": [8, 1, 3, 2], "limiting hop": {"r²SCAN": 8, "PBEsol": 7, "RPBE": 9}, "migration barrier, eV": {"r²SCAN": 0.52, "PBEsol": 0.59, "RPBE": 0.49, "spread": "0.10 eV, or 19% of their mean size"}, "activation energy, with its formation, eV": {"r²SCAN": 0.68, "RPBE": 0.67, "spread": "0.01 eV, or 2% of their mean size"}, "rates": {"r²SCAN unstable mode, i THz": 4.9, "r²SCAN Vineyard prefactor from form 1, in the fixed cell, THz": 4.4, "prefactor in a method with another limiting hop or lowest form, from r²SCAN's vibrations of those, as used, THz": {"PBEsol": 1.8, "RPBE": 4.3}, "log10 of the passages over one such saddle each way, per second, over the number of defects in the lowest form": {"100 °C": {"r²SCAN": 5.6, "PBEsol": 4.2, "RPBE": 6.0, "spread": 1.8}, "300 °C": {"r²SCAN": 8.0, "PBEsol": 7.0, "RPBE": 8.3, "spread": 1.3}, "400 °C": {"r²SCAN": 8.7, "PBEsol": 7.8, "RPBE": 8.9, "spread": 1.1}}}, "log10 of the defect's own diffusion coefficient at 300 °C, in cm²/s": {"r²SCAN": -6.6, "PBEsol": -7.4, "RPBE": -6.3}, "log10 of δD, in cm³/s": {"100 °C": {"r²SCAN": -19.3, "RPBE": -18.9, "spread": 0.4}, "300 °C": {"r²SCAN": -16.0, "RPBE": -15.8, "spread": 0.2}, "400 °C": {"r²SCAN": -15.0, "RPBE": -14.9, "spread": 0.1}}, "limiting saddle, in r²SCAN": {"moving atoms": [{"element": "Si", "off the straight line": 0.02, "neighbours": {"Si": "2 at 2.33, 1 at 2.39, 1 at 2.86, 1 at 2.93", "Ta": "1 at 2.66"}, "Bader charge": -0.34}], "structure": {"elements, in order": "Si21Ta12Si31Ta9", "positions": [[10.8065, -0.2159, 6.5289], [4.7766, 4.6394, 7.0254], [13.0765, -0.9152, 7.6373], [3.5233, 1.6326, 7.6951], [9.5532, -3.922, 8.3071], [1.2533, 0.9333, 8.8035], [6.0299, 5.3296, 10.0275], [1.2533, -0.2159, 6.5289], [9.5532, 4.6394, 7.0254], [3.5233, -0.9152, 7.6373], [8.2999, 1.6326, 7.6951], [7.1649, 3.8308, 8.3071], [6.0299, 0.9333, 8.8035], [3.6416, -2.4232, 10.0275], [6.0299, -0.2159, 6.5289], [7.1649, -3.1134, 7.0254], [8.2999, -0.9152, 7.6373], [5.9116, -6.1202, 7.6951], [4.7766, -3.922, 8.3071], [10.8065, 0.9333, 8.8035], [8.4182, -2.4232, 10.0275], [8.3591, -5.3662, 6.5], [10.7474, -1.6692, 8.8324], [4.7766, 3.1315, 9.4155], [3.5825, 0.1793, 9.9986], [5.9708, 2.3866, 6.5], [8.3591, 6.0836, 8.8324], [9.5532, 3.1315, 9.4155], [8.3591, 0.1793, 9.9986], [10.7474, 2.3866, 6.5], [5.9708, -1.6692, 8.8324], [7.1649, -4.6213, 9.4155], [13.1357, 0.1793, 9.9986], [2.3919, 2.437, 10.4875], [10.6986, -3.11, 11.1244], [10.7008, -0.6044, 11.2158], [4.7992, 1.6044, 11.8423], [6.0212, 6.5044, 12.2701], [3.5306, 3.1732, 13.2728], [4.7863, 0.2443, 14.0266], [8.2928, -5.093, 14.749], [5.9605, -5.9203, 15.4544], [7.1498, 2.453, 10.5155], [8.3248, 4.6432, 11.1573], [1.1366, -0.5753, 11.2001], [9.5862, 1.5838, 11.7769], [3.6151, -1.2804, 12.4227], [8.4988, 3.0904, 13.348], [9.6273, 0.1913, 13.9611], [5.2648, 3.0248, 14.823], [3.6513, -2.6135, 14.6644], [3.414, 1.662, 15.4794], [11.9446, 2.4419, 10.4885], [5.9271, -3.1162, 11.14], [5.9127, -0.6009, 11.2128], [7.1423, -6.1215, 11.814], [8.3906, -1.289, 12.3999], [6.0399, -4.5488, 13.4493], [7.1863, -7.4717, 14.0442], [10.701, 2.5788, 14.7257], [8.3786, -2.6087, 14.6628], [8.4931, 1.7463, 15.3997], [7.3474, 3.9666, 15.3183], [5.9024, 5.8075, 14.6046], [8.3675, -3.9024, 12.2902], [2.3624, 0.9653, 12.9043], [10.7591, -2.0381, 13.47], [6.0366, 3.878, 12.424], [7.174, 0.9348, 12.9117], [8.363, 5.7001, 13.5409], [3.6207, -3.9058, 12.3104], [11.9405, 0.9969, 12.912], [5.9943, -2.0147, 13.4773]]}}}, "across [010]": {"the hops in one period of r²SCAN's route, each in some orientation and sense": [10, 3, 9], "limiting hop": {"r²SCAN": 10, "PBEsol": 10, "RPBE": 10}, "migration barrier, eV": {"r²SCAN": 0.6, "PBEsol": 0.78, "RPBE": 0.58, "spread": "0.20 eV, or 31% of their mean size"}, "activation energy, with its formation, eV": {"r²SCAN": 0.76, "RPBE": 0.76, "spread": "0.00 eV, or 0% of their mean size"}, "rates": {"r²SCAN unstable mode, i THz": 2.0, "r²SCAN Vineyard prefactor from form 1, in the fixed cell, THz": 7.2, "prefactor in a method with another limiting hop or lowest form, from r²SCAN's vibrations of those, as used, THz": {"PBEsol": 0.74, "RPBE": 0.74}, "log10 of the passages over one such saddle each way, per second, over the number of defects in the lowest form": {"100 °C": {"r²SCAN": 4.7, "PBEsol": 1.3, "RPBE": 4.0, "spread": 3.4}, "300 °C": {"r²SCAN": 7.5, "PBEsol": 5.0, "RPBE": 6.8, "spread": 2.5}, "400 °C": {"r²SCAN": 8.3, "PBEsol": 6.0, "RPBE": 7.5, "spread": 2.3}}}, "log10 of the defect's own diffusion coefficient at 300 °C, in cm²/s": {"r²SCAN": -7.6, "PBEsol": -9.2, "RPBE": -7.5}, "log10 of δD, in cm³/s": {"100 °C": {"r²SCAN": -20.5, "RPBE": -20.5, "spread": 0.0}, "300 °C": {"r²SCAN": -17.0, "RPBE": -16.9, "spread": 0.1}, "400 °C": {"r²SCAN": -16.0, "RPBE": -15.9, "spread": 0.1}}, "limiting saddle, in r²SCAN": {"moving atoms": [{"element": "Si", "off the straight line": 0.85, "neighbours": {"Si": "1 at 2.37, 1 at 2.40, 1 at 2.46, 1 at 2.91", "Ta": "1 at 2.90"}, "Bader charge": 0.04}, {"element": "Si", "off the straight line": 0.11, "neighbours": {"Si": "2 at 2.35, 1 at 2.40, 1 at 2.50", "Ta": "1 at 2.88"}, "Bader charge": -0.26}], "structure": {"elements, in order": "Si21Ta12Si31Ta9", "positions": [[10.8065, -0.2159, 6.5289], [4.7766, 4.6394, 7.0254], [13.0765, -0.9152, 7.6373], [3.5233, 1.6326, 7.6951], [9.5532, -3.922, 8.3071], [1.2533, 0.9333, 8.8035], [6.0299, 5.3296, 10.0275], [1.2533, -0.2159, 6.5289], [9.5532, 4.6394, 7.0254], [3.5233, -0.9152, 7.6373], [8.2999, 1.6326, 7.6951], [7.1649, 3.8308, 8.3071], [6.0299, 0.9333, 8.8035], [3.6416, -2.4232, 10.0275], [6.0299, -0.2159, 6.5289], [7.1649, -3.1134, 7.0254], [8.2999, -0.9152, 7.6373], [5.9116, -6.1202, 7.6951], [4.7766, -3.922, 8.3071], [10.8065, 0.9333, 8.8035], [8.4182, -2.4232, 10.0275], [8.3591, -5.3662, 6.5], [10.7474, -1.6692, 8.8324], [4.7766, 3.1315, 9.4155], [3.5825, 0.1793, 9.9986], [5.9708, 2.3866, 6.5], [8.3591, 6.0836, 8.8324], [9.5532, 3.1315, 9.4155], [8.3591, 0.1793, 9.9986], [10.7474, 2.3866, 6.5], [5.9708, -1.6692, 8.8324], [7.1649, -4.6213, 9.4155], [13.1357, 0.1793, 9.9986], [2.3822, 2.439, 10.4947], [10.6859, -3.1248, 11.1288], [10.7053, -0.6014, 11.2286], [4.7561, 1.6266, 11.8158], [6.0064, 6.4802, 12.4094], [3.633, 3.1872, 13.4218], [4.7671, 0.2556, 13.9977], [8.4429, -5.1274, 14.7535], [5.9994, 5.1489, 14.6382], [6.1434, -6.0489, 15.385], [7.1641, 2.4364, 10.4879], [8.3101, 4.6486, 11.1337], [1.1284, -0.5833, 11.2157], [9.5793, 1.5893, 11.855], [3.6136, -1.2591, 12.3186], [8.3221, 3.1439, 13.2527], [9.5791, 0.2005, 14.0483], [5.8547, 2.6501, 14.6945], [3.6483, -2.1869, 14.6128], [3.5966, 1.7926, 15.447], [11.931, 2.4472, 10.5109], [5.9272, -3.1326, 11.1513], [5.9071, -0.5998, 11.2021], [7.1275, -6.1295, 11.8597], [8.4022, -1.2929, 12.3852], [5.9721, -4.5637, 13.4981], [7.2512, -7.5822, 14.0324], [9.7897, 3.4953, 15.044], [8.4081, -2.6128, 14.6613], [8.0681, 1.723, 15.4152], [3.7936, 9.2302, 15.6315], [8.3733, -3.9103, 12.306], [2.3716, 0.9912, 12.8954], [10.7733, -2.0419, 13.4678], [5.968, 3.8592, 12.2754], [7.1249, 0.9456, 12.9307], [8.4071, 5.7024, 13.5081], [3.6094, -3.8824, 12.3684], [11.9354, 0.9692, 12.9486], [6.0046, -2.0103, 13.4695]]}}}}, "for reference, copper's adatom on (111), calculated alike": {"migration barrier, eV": {"r²SCAN": 0.05, "PBEsol": 0.05, "RPBE": 0.05}, "activation energy, with its formation, eV": {"r²SCAN": 0.94, "PBEsol": 0.99, "RPBE": 0.75}}, "run_times": ["r²SCAN relaxation of the crystal, and its stresses in each functional, in the DFT code (9 atoms): 90 s on 16 vCPUs (AMD EPYC).", "r²SCAN relaxation of the clean face in the DFT code (24 atoms): 15 s on 16 vCPUs (AMD EPYC).", "r²SCAN relaxation, 8 runs (72 to 73 atoms): 9 to 22 s each on one H100.", "r²SCAN single point, with a search for lower electronic states, in the DFT code, 19 runs (72 to 73 atoms): 19 to 45 s each on one H100.", "PBEsol single point, with a search for lower electronic states, in the DFT code, 19 runs (72 to 73 atoms): 13 to 19 s each on one H100.", "RPBE single point, with a search for lower electronic states, in the DFT code, 19 runs (72 to 73 atoms): 14 to 21 s each on one H100.", "r²SCAN vibrations in the DFT code (72 atoms): 69 s on one H100.", "search for forms and paths on a learned potential (73 atoms): 1,195 s on 16 vCPUs (AMD EPYC).", "r²SCAN single points on proposed structures in the DFT code, 6 runs (73 atoms): 10 to 24 s each on one H100.", "r²SCAN climbing-image elastic band in the DFT code, 12 runs (73 atoms): 20 to 66 s each on one H100.", "r²SCAN vibrations, for some of the atoms, in the DFT code, 9 runs (73 atoms): 72 to 85 s each on one H100."]}